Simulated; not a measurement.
{"formula": "CoPd", "space_group": "P4/mmm", "property": "plasma frequency and Fermi velocity", "method": {"name": "r²SCAN", "program": "The DFT code and BoltzTraP2 26.3.1", "known_error": "In our tests on 28 metals, its plasma frequencies missed the measured ones by 13% in the median and were mostly too high, most of all in the magnets Fe and FeSn, at 1.7 and 2.6 times the measured."}, "notes": ["BoltzTraP2 interpolated the bands from 655 irreducible k-points. The sums over the Fermi surface are at 300 K, without spin–orbit coupling. The plasma frequency is Drude's, unscreened. All electrons are taken to have one mean free path λ, which isn't calculated. Correlations that make electrons heavier are left out.", "These are the figures of the magnetic order that is given, and can change much with that order.", "The remaining notes are on the crystal's structure and ground state.", "r²SCAN puts the magnetic metals Cr, Fe and Co too low in energy beside many of their compounds, so one that has been made can seem unstable, most of all where that element is among its competing phases.", "r²SCAN can give a metal moments that are too large, or that the real one lacks, and can choose the wrong order."], "values": {"plasma_frequency_eV": 6.91, "rms_fermi_velocity_1e5_m_per_s": 5.9, "resistivity_times_mean_free_path_1e-16_ohm_m2": 7.33, "lowest_plasma_frequency_eV": 6.64, "highest_plasma_frequency_eV": 7.05, "resistivity_times_mean_free_path_along_best_axis_1e-16_ohm_m2": 6.82, "resistivity_times_mean_free_path_along_worst_axis_1e-16_ohm_m2": 8.62, "spin_polarisation_of_current_percent": 36}, "structure": {"cell": {"a": 2.64, "c": 3.765}, "sites": [["Co", "1a", 0, 0, 0], ["Pd", "1d", 0.5, 0.5, 0.5]], "relaxed_in": "r²SCAN", "starting_structure": "a calculated one from the Alexandria database"}, "ground_state": {"method": "r²SCAN", "program": "dft", "energy_above_hull_meV_per_atom": 78, "magnetic_order": "ferromagnetic"}, "notes_on_the_results": {"notes": ["The plasma frequency is 7.05 eV in the ab plane and 6.64 along c, with a root mean square of 6.91.", "The resistivity times λ is 6.82 × 10⁻¹⁶ Ω m² in the ab plane and 8.62 along c, with a harmonic mean of 7.33.", "The mean plasma frequency is 5.71 eV for the majority spin and 3.90 eV for the minority spin, which add in squares. In these sums the two spins have 0.13 and 0.57 states per eV and atom, with root-mean-square velocities of 11.4 and 3.67 × 10⁵ m/s. With one relaxation time, the current's spin polarisation is 36%, in favour of the majority spin."]}, "run_times": {"this_property": ["r²SCAN single point with band energies, 3 runs (2 atoms, 7,776 k-points, spin-polarised): from 21 s (bands at 320 k-points) to 22 s (bands at 655 k-points) on 4 vCPUs (AMD EPYC), summing to 65 s.", "BoltzTraP2, band interpolation and Boltzmann transport, 2 runs (2 atoms, 10 bands): 15 s (250 irreducible k-points) and 16 s (655 irreducible k-points) on 4 vCPUs (AMD EPYC).", "Together these used 6.4 vCPU-minutes."]}}